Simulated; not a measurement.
{"formula": "Zr5Pb3Te", "space_group": "P6_3/mcm", "property": "electric field gradients and quadrupole couplings", "method": {"name": "r²SCAN", "program": "dft", "known_error": "In our tests on 74 crystals, 83 quadrupole couplings of various elements lay typically 10% from the measured ones, and within 25% four times in five, though small ones can be far off."}, "notes": ["The gradients are for atoms at rest. Vzz is the tensor's principal value of largest size. A coupling is the size of eQVzz/h, for the isotope's tabulated quadrupole moment Q (Stone, IAEA, INDC(NDS)-0833, 2021). A site's number counts its element's sites in the structure's order.", "Spin–orbit coupling is left out, which can move the gradients at and beside Pb and Te. In our tests it moved some heavy elements' by next to nothing, and Bi's in Bi₂Se₃ by over half.", "We haven't compared a gradient at Pb with measurement, so the known error doesn't cover it."], "caution": "Some of these results are doubtful; see the notes after them.", "structure": {"cell": {"a": 8.842, "c": 6.193}, "sites": [["Zr", "4d", "1/3", "2/3", 0], ["Zr", "6g", 0.2765, 0, 0.25], ["Pb", "6g", 0.6105, 0, 0.25], ["Te", "2b", 0, 0, 0]], "relaxed_in": "r²SCAN", "starting_structure": "a calculated one from the Materials Project"}, "values": {"sites": {"Zr1": {"Vzz_1e21_V_per_m2": -2.76, "asymmetry": 0.0, "Vzz_axis": "along c (towards a neighbouring Zr)", "isotope": "91Zr", "quadrupole_coupling_size_MHz": 11.7, "highest_NQR_line_MHz": 3.52}, "Zr2": {"Vzz_1e21_V_per_m2": 4.24, "asymmetry": 0.72, "Vzz_axis": "along c", "isotope": "91Zr", "quadrupole_coupling_size_MHz": 18.0, "highest_NQR_line_MHz": 5.0}, "Pb": {"Vzz_1e21_V_per_m2": 20.4, "asymmetry": 0.4}, "Te": {"Vzz_1e21_V_per_m2": 2.95, "asymmetry": 0.0}}}, "ground_state": {"method": "r²SCAN", "program": "dft", "energy_above_hull_meV_per_atom": 35, "magnetic_order": "none"}, "notes_on_the_results": {"notes": ["At Pb and Te, a coarser mesh of k-points may change the gradient by up to a quarter, or by 0.04 × 10²¹ V/m² where it is small."]}, "run_times": {"this_property": ["r²SCAN single point with electric field gradients, 2 runs (18 atoms): 13 s (288 k-points) and 19 s (704 k-points) on 16 vCPUs (AMD EPYC)."]}}